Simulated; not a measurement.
{"material": "Cmcm ZrSi₂(001) on Pnma TiSi(110)", "family": "joints between two conductors", "design": {"substrate": "TiSi", "film": "ZrSi2", "fit": 1}, "method": "One abrupt interface between two stoichiometric slabs in vacuum, at 0 K, with the film strained to the substrate. Indices are on the axes of each space group's standard setting. Each crystal was relaxed beforehand in r²SCAN+rVV10 in VASP. The learned potential PET-MAD ranked its faces and endings, and with D3 chose the arrangement, and but for magnetic metals and some other magnets set the film's thinning and inner displacements and each slab's far face, which DFT holds as they are. r²SCAN+rVV10 in our DFT code (PAW, 480 eV, dipole correction) relaxed up to 6 Å on each side of the interface, and the same atoms of each slab alone, for up to three pairs of endings. The values are those of the pair with the highest work of separation less the cost of its two cuts, which is the potential's less what the bare slabs gain in DFT.", "check_against_measurements": {"summary": "The works were compared with published values for 30 pairs. The 6 pairs of solid elements, whose values rest on estimated surface energies, were 0.27 J/m² off (root mean square), but the 24 of a metal on a carbide, nitride or boride, mostly measured as liquid drops and then raised by 28% (the median by which the solid metals' calculated surface energies exceed their liquids' measured surface tensions), were 1.3 J/m² too high on average, and their differences hardly beat predicting none (1.15 against 1.26 J/m²). The work functions of 41 faces, nearly all of elements, were 0.31 eV off, and 0.11 eV too low on average. Works between other compounds, and the distance, are unchecked. About a fifth of the library was added after this comparison: most of its magnets, ordered alloys and semimetals, every crystal of over 24 atoms, and those with Pr, Nd or a noble gas.", "properties": {"work of separation": {"bar": "missed, with an error in a change of 1.18 J/m², against a bar of 0.45 and 1.44 for predicting no change", "least_change_taken_as_resolved": "1.45 J/m²"}, "contact potential": {"bar": "missed, with an error in a change of 0.41 eV, against a bar of 0.30 and 0.82 for predicting no change", "least_change_taken_as_resolved": "0.45 eV"}}}, "warnings": ["Nothing tests how far the two crystals would react in time, or whether this interface could be grown. Other faces, endings or oxygen contents can give very different values."], "substrate": {"formula": "TiSi", "space_group": "Pnma", "lattice_lengths_A": [6.5, 3.627, 4.988], "face": "(110)", "cells_in_the_ending": 1, "outer_planes_before_relaxing": "Ti, Si₂ at 0.6 Å, Ti at 1.1 Å, Ti at 1.6 Å", "on_the_relaxed_bare_face": "each element's outermost atom lies at a depth of 0.0 Å for Ti and 0.1 Å for Si", "bare_work_function_eV": 4.11}, "film": {"formula": "ZrSi2", "space_group": "Cmcm", "lattice_lengths_A": [3.682, 14.811, 3.664], "face": "(001)", "cells_in_the_ending": 1, "outer_planes_before_relaxing": "ZrSi₂, ZrSi₂ at 1.8 Å", "on_the_relaxed_bare_face": "each element's outermost atom lies at a depth of 0.0 Å for Si and 0.2 Å for Zr", "note": "The lattice lengths are the unstrained crystal's, and the bare levels the strained film's.", "bare_work_function_eV": 4.43}, "fit": "4 cells of ZrSi₂(001) on 3 of TiSi(110), with [100] along [1-10], in 111.4 Å² and 180 atoms; the film is strained by +1.1% and +1.0% in the plane and −0.5% along its normal", "values": {"work_of_separation_J_per_m2": 2.26, "shortest_distance_across_A": 2.34, "contact_potential_eV": 0.32}, "standard_errors": {"work_of_separation_J_per_m2": 0.03, "contact_potential_eV": 0.14, "shortest_distance_across_A": 0.03}, "definitions": {"work_of_separation_J_per_m2": "The energy to part the interface into two relaxed slabs, with the film still strained.", "shortest_distance_across_A": "The shortest distance between an atom of the substrate and one of the film.", "contact_potential_eV": "The film's work function less the substrate's, on the bare faces that join.", "standard_errors": "Rough allowances for tied endings, a field in a slab, charge in r²SCAN's bands or a semimetal's gap on the k-mesh. They aren't statistical, and leave out the method's own error."}, "search": ["the learned potential PET-MAD, with D3's dispersion, relaxed 32 placings of 2 pairs of endings, and has a work of separation of 2.75 J/m² for this one", "TiSi ends, before relaxing and in one cell of its face, in Ti, Si₂ at 0.6 Å, Ti at 1.1 Å, Ti at 1.6 Å", "ZrSi₂ ends, before relaxing and in one cell of its face, in ZrSi₂, ZrSi₂ at 1.8 Å"], "other_endings": ["in the same DFT with TiSi ending in Si, Ti at 0.4 Å, Ti at 0.9 Å, Si₂ at 1.4 Å (the cut goes through a plane of Si₂, and leaves it partly filled, with Si), which ranks 0.01 J/m² behind: contact potential +0.05 eV and work of separation 2.31 J/m², with a bare work function of 4.38 eV for TiSi and Si–Si nearest across (its joined cell's furthest atom, of Si, moved 1.85 Å; less sure, for a rearranged joined cell)", "another pair of endings ties with the first, in this ranking or in the potential's alone, so its values could have come first"], "bonding": "shortest distance across 2.34 Å (Si–Si, the film's atom first); contacts within 1.17 times their covalent radii and 0.7 Å of both atoms' shortest: Si–Si 5.4 per nm² at 2.34–2.52 Å, Si–Ti 13.5 per nm² at 2.46–2.95 Å, Zr–Si 4.5 per nm² at 2.60–3.02 Å, Zr–Ti 4.5 per nm² at 2.76–3.17 Å", "structure": {"cell_A": [[0.0, 7.443, 0.0], [-14.964, 0.0, 0.0], [0.0, 0.0, 38.4]], "symbols": "Ti Si Si Ti Ti Si Si Ti Ti Si Si Ti Ti Si Si Ti Ti Si Si Ti Ti Si Si Ti Ti Si Si Ti Ti Si Si Ti Ti Si Si Ti Ti Si Si Ti Ti Si Si Ti Ti Si Si Ti Ti Si Si Ti Ti Si Si Ti Ti Si Si Ti Ti Si Si Ti Ti Si Si Ti Ti Si Si Ti Ti Si Si Ti Ti Si Si Ti Ti Si Si Ti Ti Si Si Ti Ti Si Si Ti Ti Si Si Ti Zr Si Si Zr Si Si Zr Si Si Zr Si Si Zr Si Si Zr Si Si Zr Si Si Zr Si Si Zr Si Si Zr Si Si Zr Si Si Zr Si Si Zr Si Si Zr Si Si Zr Si Si Zr Si Si Zr Si Si Zr Si Si Zr Si Si Zr Si Si Zr Si Si Zr Si Si Zr Si Si Zr Si Si Zr Si Si Zr Si Si Zr Si Si Zr Si Si", "substrate_atoms": 96, "positions_from_the_learned_potential_A": [[-8.03, 5.65, 7.03], [-5.54, 4.84, 7.1], [-8.19, 0.67, 7.32], [-5.61, 7.33, 7.98], [-9.34, 2.79, 8.4], [-6.79, 2.09, 8.57], [-9.29, 5.23, 9.09], [-6.86, 4.49, 9.46], [-8.13, 7.37, 9.91], [-5.73, 6.61, 10.37], [-8.17, 2.36, 10.6], [-5.62, 1.62, 11.01], [-9.34, 4.47, 11.51], [-6.76, 3.74, 11.91], [-9.25, 6.94, 12.18], [-6.84, 6.19, 12.6], [-8.12, 1.63, 13.07], [-5.72, 0.87, 13.49], [-8.2, 4.09, 13.76], [-5.64, 3.32, 14.21], [-9.33, 6.2, 14.66], [-6.8, 5.48, 15.06], [-9.23, 1.2, 15.33], [-6.84, 0.46, 15.82], [-8.07, 3.33, 16.17], [-5.66, 2.57, 16.74], [-8.19, 5.74, 17.07], [-5.65, 5.06, 17.25], [-9.24, 0.59, 17.82], [-6.71, 7.08, 18.36], [-9.2, 3.3, 18.46], [-6.77, 2.1, 19.03], [-3.04, 5.65, 7.03], [-0.55, 4.84, 7.1], [-3.21, 0.67, 7.32], [-0.62, 7.33, 7.98], [-4.35, 2.79, 8.4], [-1.81, 2.09, 8.57], [-4.31, 5.23, 9.09], [-1.87, 4.49, 9.46], [-3.14, 7.37, 9.91], [-0.75, 6.61, 10.37], [-3.18, 2.36, 10.6], [-0.63, 1.62, 11.01], [-4.35, 4.47, 11.51], [-1.77, 3.74, 11.91], [-4.27, 6.94, 12.18], [-1.85, 6.19, 12.6], [-3.13, 1.63, 13.07], [-0.71, 0.87, 13.47], [-3.23, 4.08, 13.74], [-0.63, 3.32, 14.13], [-4.36, 6.19, 14.63], [-1.8, 5.45, 15.02], [-4.28, 1.18, 15.36], [-1.86, 0.44, 15.71], [-3.12, 3.3, 16.11], [-0.67, 2.58, 16.54], [-3.22, 5.69, 16.92], [-0.64, 5.01, 17.22], [-4.32, 0.42, 17.83], [-1.78, 7.03, 18.11], [-4.11, 3.57, 18.52], [-2.01, 2.04, 18.49], [-13.02, 5.65, 7.03], [-10.52, 4.84, 7.1], [-13.18, 0.67, 7.32], [-10.6, 7.33, 7.98], [-14.33, 2.79, 8.4], [-11.78, 2.09, 8.57], [-14.28, 5.23, 9.09], [-11.85, 4.49, 9.46], [-13.11, 7.37, 9.91], [-10.72, 6.61, 10.37], [-13.16, 2.36, 10.6], [-10.61, 1.62, 11.01], [-14.33, 4.47, 11.51], [-11.75, 3.74, 11.91], [-14.24, 6.94, 12.18], [-11.83, 6.19, 12.6], [-13.11, 1.63, 13.07], [-10.7, 0.87, 13.48], [-13.19, 4.07, 13.76], [-10.61, 3.33, 14.16], [-14.33, 6.19, 14.63], [-11.78, 5.47, 15.02], [-14.21, 1.17, 15.33], [-11.8, 0.44, 15.79], [-13.1, 3.33, 16.21], [-10.64, 2.59, 16.6], [-13.16, 5.77, 16.99], [-10.64, 5.03, 17.18], [-14.37, 0.47, 17.84], [-11.57, 7.09, 18.3], [-14.44, 3.22, 18.55], [-12.07, 2.12, 18.62], [-9.92, 5.67, 31.11], [-4.5, 5.67, 31.37], [-7.84, 0.09, 31.05], [-5.56, 0.09, 29.47], [-10.75, 0.09, 29.37], [-7.74, 5.68, 29.42], [-9.89, 5.67, 27.55], [-4.82, 5.68, 27.58], [-7.74, 0.09, 27.53], [-5.58, 0.09, 25.75], [-10.71, 0.09, 25.75], [-7.74, 5.68, 25.75], [-9.89, 5.68, 23.93], [-4.85, 5.68, 23.9], [-7.73, 0.1, 23.92], [-5.59, 0.11, 21.99], [-10.89, 7.43, 22.08], [-7.77, 5.7, 22.05], [-10.06, 5.61, 20.24], [-4.45, 5.73, 19.78], [-7.99, 0.05, 20.31], [-2.44, 3.81, 31.11], [-11.98, 3.81, 31.37], [-0.36, 5.67, 31.05], [-13.04, 5.67, 29.47], [-3.27, 5.68, 29.37], [-0.26, 3.81, 29.42], [-2.41, 3.81, 27.55], [-12.3, 3.81, 27.58], [-0.25, 5.67, 27.53], [-13.07, 5.68, 25.75], [-3.22, 5.68, 25.75], [-0.26, 3.82, 25.75], [-2.43, 3.84, 23.96], [-12.27, 3.82, 23.97], [-0.28, 5.68, 23.96], [-13.09, 5.65, 22.17], [-3.4, 5.67, 22.07], [-0.17, 3.76, 22.26], [-2.14, 4.03, 20.46], [-12.3, 3.93, 20.25], [-0.01, 5.95, 19.83], [-9.92, 1.95, 31.11], [-4.5, 1.95, 31.37], [-7.84, 3.81, 31.05], [-5.56, 3.81, 29.47], [-10.75, 3.81, 29.37], [-7.74, 1.95, 29.42], [-9.89, 1.95, 27.55], [-4.82, 1.95, 27.58], [-7.74, 3.81, 27.53], [-5.58, 3.81, 25.75], [-10.71, 3.82, 25.75], [-7.74, 1.95, 25.75], [-9.9, 1.93, 23.94], [-4.81, 1.97, 23.88], [-7.73, 3.81, 23.92], [-5.57, 3.83, 21.96], [-10.77, 3.85, 22.15], [-7.74, 1.97, 22.07], [-9.99, 1.9, 20.56], [-4.37, 1.86, 20.07], [-7.89, 3.89, 20.43], [-2.44, 0.09, 31.11], [-11.98, 0.09, 31.37], [-0.36, 1.95, 31.05], [-13.04, 1.95, 29.47], [-3.27, 1.95, 29.37], [-0.26, 0.09, 29.42], [-2.41, 0.09, 27.55], [-12.3, 0.09, 27.58], [-0.25, 1.95, 27.53], [-13.07, 1.95, 25.75], [-3.22, 1.95, 25.75], [-0.26, 0.09, 25.75], [-2.45, 0.1, 23.94], [-12.28, 0.07, 23.96], [-0.26, 1.96, 23.95], [-13.02, 1.94, 22.16], [-3.22, 2.05, 22.13], [-0.2, 0.1, 22.24], [-2.35, 0.09, 20.58], [-12.95, 0.04, 20.16], [-0.2, 1.86, 20.41]], "relaxed_positions_A": [[-8.03, 5.65, 7.03], [-5.54, 4.84, 7.1], [-8.19, 0.67, 7.32], [-5.61, 7.33, 7.98], [-9.34, 2.79, 8.4], [-6.79, 2.09, 8.57], [-9.29, 5.23, 9.09], [-6.86, 4.49, 9.46], [-8.13, 7.37, 9.91], [-5.73, 6.61, 10.37], [-8.17, 2.36, 10.6], [-5.62, 1.62, 11.01], [-9.34, 4.47, 11.51], [-6.76, 3.74, 11.91], [-9.25, 6.94, 12.18], [-6.84, 6.19, 12.6], [-8.12, 1.63, 13.07], [-5.71, 0.88, 13.49], [-8.21, 4.11, 13.76], [-5.65, 3.34, 14.22], [-9.34, 6.23, 14.68], [-6.81, 5.5, 15.07], [-9.25, 1.25, 15.36], [-6.86, 0.51, 15.81], [-8.08, 3.36, 16.17], [-5.66, 2.62, 16.75], [-8.2, 5.79, 17.08], [-5.66, 5.11, 17.27], [-9.23, 0.66, 17.85], [-6.72, 7.11, 18.37], [-9.04, 3.42, 18.48], [-6.76, 2.13, 19.04], [-3.04, 5.65, 7.03], [-0.55, 4.84, 7.1], [-3.21, 0.67, 7.32], [-0.62, 7.33, 7.98], [-4.35, 2.79, 8.4], [-1.81, 2.09, 8.57], [-4.31, 5.23, 9.09], [-1.87, 4.49, 9.46], [-3.14, 7.37, 9.91], [-0.75, 6.61, 10.37], [-3.18, 2.36, 10.6], [-0.63, 1.62, 11.01], [-4.35, 4.47, 11.51], [-1.77, 3.74, 11.91], [-4.27, 6.94, 12.18], [-1.85, 6.19, 12.6], [-3.13, 1.63, 13.07], [-0.7, 0.88, 13.47], [-3.23, 4.09, 13.74], [-0.63, 3.34, 14.15], [-4.37, 6.22, 14.63], [-1.81, 5.46, 15.03], [-4.3, 1.22, 15.38], [-1.87, 0.49, 15.69], [-3.13, 3.34, 16.14], [-0.69, 2.61, 16.55], [-3.26, 5.75, 16.91], [-0.66, 5.06, 17.25], [-4.35, 0.47, 17.89], [-1.82, 7.09, 18.09], [-4.11, 3.61, 18.52], [-2.04, 2.07, 18.51], [-13.02, 5.65, 7.03], [-10.52, 4.84, 7.1], [-13.18, 0.67, 7.32], [-10.6, 7.33, 7.98], [-14.33, 2.79, 8.4], [-11.78, 2.09, 8.57], [-14.28, 5.23, 9.09], [-11.85, 4.49, 9.46], [-13.11, 7.37, 9.91], [-10.72, 6.61, 10.37], [-13.16, 2.36, 10.6], [-10.61, 1.62, 11.01], [-14.33, 4.47, 11.51], [-11.75, 3.74, 11.91], [-14.24, 6.94, 12.18], [-11.83, 6.19, 12.6], [-13.11, 1.63, 13.07], [-10.69, 0.87, 13.5], [-13.19, 4.09, 13.78], [-10.62, 3.34, 14.2], [-14.34, 6.22, 14.67], [-11.78, 5.49, 15.07], [-14.22, 1.21, 15.36], [-11.81, 0.48, 15.83], [-13.1, 3.36, 16.25], [-10.67, 2.61, 16.71], [-13.15, 5.8, 17.04], [-10.63, 5.06, 17.25], [-14.4, 0.48, 17.88], [-11.55, 7.1, 18.36], [-14.48, 3.27, 18.57], [-12.25, 2.05, 18.74], [-9.88, 5.68, 31.19], [-4.46, 5.68, 31.45], [-7.8, 0.1, 31.12], [-5.52, 0.1, 29.54], [-10.71, 0.1, 29.45], [-7.7, 5.68, 29.49], [-9.85, 5.68, 27.63], [-4.78, 5.68, 27.65], [-7.7, 0.1, 27.61], [-5.54, 0.1, 25.83], [-10.67, 0.1, 25.83], [-7.7, 5.68, 25.83], [-9.87, 5.69, 24.0], [-4.78, 5.69, 23.97], [-7.69, 0.11, 23.97], [-5.56, 0.12, 22.02], [-10.83, 7.48, 22.13], [-7.73, 5.73, 22.09], [-10.0, 5.63, 20.3], [-4.43, 5.72, 19.85], [-7.98, 0.1, 20.36], [-2.4, 3.82, 31.19], [-11.94, 3.82, 31.45], [-0.32, 5.68, 31.12], [-13.0, 5.68, 29.54], [-3.23, 5.68, 29.45], [-0.22, 3.82, 29.49], [-2.37, 3.82, 27.63], [-12.26, 3.82, 27.65], [-0.21, 5.68, 27.61], [-13.03, 5.68, 25.83], [-3.18, 5.68, 25.83], [-0.22, 3.82, 25.83], [-2.4, 3.85, 24.01], [-12.21, 3.83, 24.04], [-0.23, 5.67, 24.0], [-13.02, 5.67, 22.24], [-3.33, 5.68, 22.14], [-0.11, 3.78, 22.24], [-2.18, 3.98, 20.5], [-12.25, 3.93, 20.33], [0.0, 5.93, 19.98], [-9.88, 1.96, 31.19], [-4.46, 1.96, 31.45], [-7.8, 3.82, 31.12], [-5.52, 3.82, 29.54], [-10.71, 3.82, 29.45], [-7.7, 1.96, 29.49], [-9.85, 1.96, 27.63], [-4.78, 1.96, 27.65], [-7.7, 3.82, 27.61], [-5.54, 3.82, 25.83], [-10.67, 3.82, 25.83], [-7.7, 1.96, 25.83], [-9.88, 1.95, 24.01], [-4.77, 1.96, 23.95], [-7.69, 3.82, 23.98], [-5.53, 3.82, 22.06], [-10.73, 3.85, 22.21], [-7.73, 1.97, 22.12], [-10.0, 1.94, 20.55], [-4.37, 1.91, 20.12], [-7.85, 3.9, 20.51], [-2.4, 0.1, 31.19], [-11.94, 0.1, 31.45], [-0.32, 1.96, 31.12], [-13.0, 1.96, 29.54], [-3.23, 1.96, 29.45], [-0.22, 0.1, 29.49], [-2.37, 0.1, 27.63], [-12.26, 0.1, 27.65], [-0.21, 1.96, 27.61], [-13.03, 1.96, 25.83], [-3.18, 1.96, 25.83], [-0.22, 0.1, 25.83], [-2.42, 0.09, 24.01], [-12.21, 0.09, 24.02], [-0.22, 1.96, 24.0], [-12.98, 1.96, 22.25], [-3.19, 2.03, 22.19], [-0.17, 0.08, 22.28], [-2.32, 0.1, 20.59], [-12.88, 0.05, 20.27], [-0.11, 1.82, 20.39]], "largest_force_eV_per_A": 0.078}, "run_times": ["structure search with the learned potential PET-MAD and D3 (180 atoms): 368 s on 16 vCPUs (AMD EPYC).", "r²SCAN+rVV10 relaxation of a slab in our DFT code, 5 runs (84 to 180 atoms): 102 to 641 s each on 16 vCPUs (AMD EPYC, Intel Xeon).", "r²SCAN+rVV10 single point of a slab in our DFT code, 5 runs (84 to 180 atoms): 42 to 158 s each on 16 vCPUs (AMD EPYC, Intel Xeon)."]}